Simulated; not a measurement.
{"material": "amorphous B₂Sr₂O₅ on GaN", "family": "amorphous insulators on GaN and silicon carbide", "design": {"channel": "GaN", "host": "Sr", "guest": "B", "share": 0.5, "nitrogen": 0}, "what": "one cell of amorphous B₂Sr₂O₅", "formula": "Sr26B26O65", "method": "Quenched from the melt with the learned potential PET-MAD, which also gave the vibrations, and relaxed with its cell in r²SCAN (our DFT code). The gap with vibrations is from one snapshot, so its difference from the gap at rest is noisy. A gap is at Γ. It passes over one filled level for every 20 anions, and up to as many empty ones that are spread over fewer than ten atoms. The optical permittivity is from r²SCAN in VASP.", "check_against_measurements": {"summary": "Barriers for holes were compared with 18 photoemission values from three groups, mostly of simple oxides on GaN. A change of insulator within one group's values was 0.63 eV off, against 1.03 eV for predicting no change, but among the metal oxides alone it was hardly better than predicting no change. Barriers for electrons failed the same check (1.6 eV off, no better than no change), and oxynitrides, the interface's own dipole and the other properties are unchecked.", "properties": {"barrier for holes": {"bar": "missed, with an error in a change of 0.63 eV, where 0.5 was allowed and predicting no change gives 1.03", "least_change_taken_as_resolved": "0.65 eV"}}, "failed": {"barrier for electrons": "an error in a change of 1.63 eV, against a bar of 0.50 and 1.60 for predicting no change"}}, "known_limit": "Against 12 measured cases on GaN and SiC, ten of this method's conduction edges were within about 0.8 eV, as often high as low. MgO's was about 3 eV too low, and that of an oxide of Al and Ti 1.5 eV too high. So a change in the barrier for electrons between insulators was no better than predicting none.", "caveats": ["By our own rule, a cell is partly crystallised if its cations' strongest Bragg peak is over half a perfect crystal's. Glassy ones have 0.15 to 0.4 of it, and some lie between.", "The hybrid's gaps of these glasses can miss those of real films by about 2 eV either way. Silica's is 9.9 eV against a measured 8.9 (Afanas'ev and Stesmans, 2000), and MgO's barriers on GaN are 2.3 eV for holes and 0.1 for electrons, against a measured 1.2 and 2.8 (Supardan and colleagues, 2019)."], "quench_ps": 13.8, "partly_crystallised": false, "density_g_cm3": 3.162, "optical_permittivity_zz": 2.49, "gap_ev": {"r2scan": 3.924, "hse06": 4.905, "dielectric_dependent_pbe0": 7.037, "dielectric_dependent_pbe0_with_vibrations": 6.796}, "cations": {"B": {"anions_around": 2.846, "median_bond_angstrom": 1.369}, "Sr": {"anions_around": 6.346, "median_bond_angstrom": 2.545}}, "largest_force_left_ev_angstrom": 0.014, "structure_from_learned_potential": {"lattice_angstrom": [[12.442, 0.0, 0.0], [0.0, 12.442, 0.0], [0.0, 0.0, 12.442]], "sites_fractional": [["O", 0.1685, 0.6883, 0.2816], ["B", 0.0852, 0.0797, 0.4267], ["O", 0.9202, 0.2424, 0.1802], ["O", 0.6291, 0.4766, 0.0964], ["B", 0.3408, 0.1704, 0.529], ["O", 0.7569, 0.6196, 0.6621], ["B", 0.7681, 0.0042, 0.7235], ["Sr", 0.5901, 0.2902, 0.0178], ["O", 0.589, 0.3611, 0.5948], ["B", 0.7441, 0.0213, 0.3186], ["Sr", 0.8365, 0.5101, 0.142], ["O", 0.7817, 0.9729, 0.8285], ["O", 0.9397, 0.7761, 0.7753], ["Sr", 0.9538, 0.0853, 0.8476], ["O", 0.4286, 0.4652, 0.6131], ["O", 0.71, 0.9418, 0.6513], ["O", 0.5035, 0.4224, 0.3527], ["O", 0.7416, 0.1866, 0.1015], ["Sr", 0.0305, 0.3274, 0.0087], ["B", 0.1334, 0.5401, 0.6104], ["O", 0.1078, 0.3809, 0.3209], ["O", 0.127, 0.1741, 0.8053], ["O", 0.1955, 0.558, 0.6998], ["O", 0.5995, 0.5496, 0.5724], ["O", 0.1758, 0.1131, 0.3786], ["B", 0.0252, 0.438, 0.2728], ["Sr", 0.7297, 0.7844, 0.7936], ["Sr", 0.1723, 0.3548, 0.7309], ["B", 0.7812, 0.7148, 0.0117], ["B", 0.6494, 0.6054, 0.66], ["O", 0.0411, 0.125, 0.5153], ["Sr", 0.3134, 0.3963, 0.4618], ["O", 0.4199, 0.2481, 0.1379], ["B", 0.3779, 0.6566, 0.0085], ["Sr", 0.7015, 0.4649, 0.4188], ["O", 0.6836, 0.5714, 0.254], ["O", 0.319, 0.6703, 0.0894], ["B", 0.6072, 0.5328, 0.1865], ["O", 0.7715, 0.6846, 0.4202], ["Sr", 0.3349, 0.0023, 0.3643], ["O", 0.8829, 0.2797, 0.8446], ["O", 0.5735, 0.1394, 0.732], ["O", 0.0321, 0.4573, 0.1626], ["Sr", 0.7408, 0.2637, 0.6787], ["O", 0.8915, 0.7987, 0.5331], ["Sr", 0.9937, 0.3374, 0.4883], ["O", 0.5833, 0.6416, 0.7402], ["B", 0.006, 0.0495, 0.0862], ["O", 0.8274, 0.0905, 0.686], ["B", 0.382, 0.3914, 0.9292], ["B", 0.3726, 0.8093, 0.558], ["O", 0.2397, 0.8672, 0.2621], ["O", 0.3483, 0.5329, 0.322], ["O", 0.4771, 0.4084, 0.8794], ["O", 0.0354, 0.9408, 0.7091], ["Sr", 0.8754, 0.0005, 0.517], ["B", 0.4513, 0.5011, 0.2992], ["O", 0.7066, 0.2891, 0.3177], ["O", 0.7731, 0.1146, 0.375], ["O", 0.0304, 0.0174, 0.1959], ["O", 0.377, 0.409, 0.0424], ["O", 0.1482, 0.4432, 0.5549], ["B", 0.5363, 0.4561, 0.5934], ["Sr", 0.526, 0.2293, 0.3061], ["O", 0.6597, 0.0173, 0.2412], ["O", 0.5871, 0.1135, 0.9252], ["O", 0.0313, 0.9877, 0.3834], ["Sr", 0.3805, 0.6126, 0.7336], ["Sr", 0.2195, 0.5175, 0.1774], ["O", 0.7091, 0.8002, 0.0032], ["B", 0.036, 0.9469, 0.2792], ["B", 0.9452, 0.3549, 0.7816], ["B", 0.568, 0.9683, 0.2951], ["O", 0.8415, 0.3745, 0.0053], ["O", 0.9276, 0.3626, 0.6754], ["O", 0.2346, 0.3014, 0.1087], ["Sr", 0.6223, 0.5435, 0.9099], ["O", 0.4151, 0.1251, 0.8377], ["O", 0.3488, 0.0616, 0.5552], ["B", 0.8056, 0.3429, 0.9097], ["Sr", 0.1777, 0.0737, 0.6559], ["B", 0.8207, 0.7444, 0.4857], ["Sr", 0.1143, 0.2072, 0.2266], ["O", 0.2877, 0.2383, 0.6008], ["O", 0.7913, 0.9293, 0.3457], ["O", 0.0494, 0.6056, 0.5805], ["Sr", 0.7148, 0.7758, 0.2371], ["O", 0.5298, 0.0284, 0.3791], ["O", 0.3844, 0.8246, 0.4586], ["O", 0.3854, 0.2092, 0.4369], ["O", 0.4336, 0.644, 0.9254], ["O", 0.3674, 0.798, 0.6578], ["O", 0.08, 0.1211, 0.0448], ["O", 0.0146, 0.4195, 0.8358], ["B", 0.9885, 0.8558, 0.7388], ["B", 0.3432, 0.3155, 0.1014], ["B", 0.8292, 0.2167, 0.1427], ["Sr", 0.0127, 0.6588, 0.4019], ["O", 0.8321, 0.6966, 0.1075], ["O", 0.4991, 0.5601, 0.2148], ["O", 0.8076, 0.2718, 0.4786], ["O", 0.0493, 0.8369, 0.2704], ["O", 0.7919, 0.6443, 0.9248], ["O", 0.9165, 0.0201, 0.0362], ["O", 0.5286, 0.8741, 0.2596], ["B", 0.7624, 0.2297, 0.3883], ["B", 0.5263, 0.1196, 0.8344], ["O", 0.9418, 0.4802, 0.3335], ["Sr", 0.5412, 0.0131, 0.5851], ["B", 0.1579, 0.7967, 0.2679], ["Sr", 0.2571, 0.159, 0.9428], ["Sr", 0.4438, 0.2892, 0.7211], ["Sr", 0.3826, 0.7314, 0.2744], ["Sr", 0.7197, 0.9984, 0.0137], ["Sr", 0.9331, 0.5848, 0.7399], ["O", 0.7097, 0.362, 0.8636], ["O", 0.2966, 0.3477, 0.8767]]}, "structure_after_r2scan": {"lattice_angstrom": [[12.245, -0.297, -0.124], [-0.297, 12.218, 0.268], [-0.124, 0.268, 12.648]], "sites_fractional": [["O", 0.1632, 0.7017, 0.2504], ["B", 0.0839, 0.0752, 0.4382], ["O", 0.9205, 0.2561, 0.1712], ["O", 0.616, 0.4551, 0.0896], ["B", 0.3512, 0.1539, 0.551], ["O", 0.7588, 0.666, 0.6208], ["B", 0.7865, 0.9952, 0.7287], ["Sr", 0.5939, 0.2546, 0.0235], ["O", 0.5967, 0.3629, 0.5753], ["B", 0.7391, 0.0192, 0.3403], ["Sr", 0.8205, 0.523, 0.1145], ["O", 0.8127, 0.959, 0.8306], ["O", 0.9547, 0.7638, 0.8074], ["Sr", 0.9593, 0.1072, 0.8508], ["O", 0.4391, 0.4669, 0.6016], ["O", 0.7192, 0.9308, 0.6635], ["O", 0.4978, 0.4126, 0.3501], ["O", 0.7447, 0.1568, 0.1164], ["Sr", 0.0191, 0.3529, 0.9916], ["B", 0.1497, 0.5291, 0.5789], ["O", 0.0949, 0.4122, 0.308], ["O", 0.1422, 0.1921, 0.8163], ["O", 0.1938, 0.5798, 0.6666], ["O", 0.6117, 0.555, 0.549], ["O", 0.1607, 0.1428, 0.392], ["B", 0.0109, 0.4603, 0.2505], ["Sr", 0.7413, 0.7717, 0.7976], ["Sr", 0.1906, 0.3747, 0.7513], ["B", 0.739, 0.7204, 0.0157], ["B", 0.6554, 0.6121, 0.633], ["O", 0.0478, 0.0787, 0.5374], ["Sr", 0.3228, 0.3752, 0.4583], ["O", 0.4395, 0.2224, 0.1497], ["B", 0.3835, 0.6751, 0.9913], ["Sr", 0.71, 0.4561, 0.403], ["O", 0.6707, 0.5553, 0.2405], ["O", 0.3321, 0.6853, 0.0748], ["B", 0.5922, 0.5121, 0.1747], ["O", 0.795, 0.6547, 0.4323], ["Sr", 0.3067, 0.0039, 0.3849], ["O", 0.8647, 0.3068, 0.8179], ["O", 0.5695, 0.1284, 0.7343], ["O", 0.0229, 0.4732, 0.1412], ["Sr", 0.7454, 0.2561, 0.6578], ["O", 0.9122, 0.7607, 0.5461], ["Sr", 0.9934, 0.3837, 0.4755], ["O", 0.6046, 0.6178, 0.7259], ["B", 0.0192, 0.0734, 0.0895], ["O", 0.8416, 0.0868, 0.6853], ["B", 0.3317, 0.401, 0.9379], ["B", 0.3629, 0.7993, 0.5376], ["O", 0.242, 0.8869, 0.2407], ["O", 0.3502, 0.536, 0.3273], ["O", 0.3796, 0.4326, 0.843], ["O", 0.0645, 0.9429, 0.7947], ["Sr", 0.8778, 0.9657, 0.5253], ["B", 0.4444, 0.4925, 0.2953], ["O", 0.7131, 0.2754, 0.3169], ["O", 0.7906, 0.1092, 0.39], ["O", 0.0354, 0.0443, 0.2006], ["O", 0.4007, 0.3565, 0.018], ["O", 0.1711, 0.4215, 0.5626], ["B", 0.5446, 0.4579, 0.5745], ["Sr", 0.5289, 0.2111, 0.3218], ["O", 0.6367, 0.0285, 0.2908], ["O", 0.6214, 0.092, 0.9185], ["O", 0.0428, 0.9811, 0.3808], ["Sr", 0.3892, 0.6094, 0.7178], ["Sr", 0.2216, 0.5242, 0.171], ["O", 0.6692, 0.7959, 0.9731], ["B", 0.0409, 0.9603, 0.2737], ["B", 0.9283, 0.3915, 0.7583], ["B", 0.5571, 0.9474, 0.3336], ["O", 0.8129, 0.3699, 0.9838], ["O", 0.8999, 0.4137, 0.6566], ["O", 0.2861, 0.334, 0.1735], ["Sr", 0.5947, 0.528, 0.9099], ["O", 0.4483, 0.1634, 0.8752], ["O", 0.3392, 0.0418, 0.5771], ["B", 0.7789, 0.3467, 0.8861], ["Sr", 0.1794, 0.0754, 0.6791], ["B", 0.821, 0.6966, 0.527], ["Sr", 0.1183, 0.2373, 0.2314], ["O", 0.315, 0.2282, 0.6205], ["O", 0.7839, 0.9221, 0.3557], ["O", 0.066, 0.5751, 0.5205], ["Sr", 0.708, 0.7518, 0.2771], ["O", 0.5034, 0.9843, 0.4169], ["O", 0.3083, 0.802, 0.4528], ["O", 0.3928, 0.1879, 0.4549], ["O", 0.4319, 0.6606, 0.9065], ["O", 0.4189, 0.7957, 0.6226], ["O", 0.0926, 0.1552, 0.0529], ["O", 0.0119, 0.4436, 0.8103], ["B", 0.0056, 0.8557, 0.8041], ["B", 0.3744, 0.3059, 0.1216], ["B", 0.8303, 0.2082, 0.1474], ["Sr", 0.9978, 0.681, 0.3744], ["O", 0.7898, 0.7305, 0.1124], ["O", 0.4824, 0.5352, 0.1965], ["O", 0.8204, 0.2783, 0.4745], ["O", 0.0476, 0.8518, 0.2496], ["O", 0.7589, 0.6311, 0.9535], ["O", 0.9359, 0.0319, 0.0332], ["O", 0.5393, 0.8498, 0.2895], ["B", 0.7745, 0.2246, 0.3913], ["B", 0.5471, 0.1215, 0.8432], ["O", 0.9239, 0.4995, 0.3024], ["Sr", 0.5325, 0.9828, 0.6123], ["B", 0.1568, 0.8124, 0.2424], ["Sr", 0.2676, 0.1705, 0.9596], ["Sr", 0.4705, 0.2987, 0.7257], ["Sr", 0.3713, 0.7362, 0.2696], ["Sr", 0.7412, 0.975, 0.014], ["Sr", 0.9858, 0.6159, 0.6876], ["O", 0.676, 0.3526, 0.8439], ["O", 0.2219, 0.3932, 0.9512]]}, "run_times": ["r²SCAN and HSE06 on the channel's crystal in our DFT code (4 atoms): 11 s on 16 vCPUs (Intel Xeon).", "melt, quench and vibrations of the glass with PET-MAD, 6 runs (117 atoms): 2,378 to 2,568 s each on 4 vCPUs (AMD EPYC).", "r²SCAN relaxation of the glass in our DFT code, 6 runs (117 atoms): 240 to 799 s each on 16 vCPUs (AMD EPYC, Intel Xeon).", "levels of the glass in our DFT code, once with HSE06 and twice with dielectric-dependent PBE0, 6 runs (117 atoms): 255 to 711 s each on 16 vCPUs (AMD EPYC, Intel Xeon).", "melt and quench of the insulator on the channel with PET-MAD, 10 runs (294 atoms): 847 to 1,697 s each on 16 vCPUs (AMD EPYC, Intel Xeon).", "r²SCAN relaxation of the stack in our DFT code, 10 runs (384 atoms): 709 to 1,377 s each on 16 vCPUs (Intel Xeon)."]}